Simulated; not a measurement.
{"formula": "Ca2Ir2In3Al", "space_group": "Cm", "property": "orbital make-up of the electronic states", "method": {"name": "r²SCAN, with Löwdin's projections of the states", "program": "our DFT code", "known_error": "In our tests on 61 crystals, our DFT code and VASP agreed within 0.05 eV on a centre and 1 point on a share nine times in ten, but another choice of orbitals often changes a share by 10 to 60% of itself, and typically moves a centre by 0.1 eV, or by 0.3 for an early metal's d and 0.7 for a metal's p."}, "notes": ["Our DFT code projects the states on free atoms' orbitals, made orthogonal by Löwdin's method, and our own script averages over energy, so counts and shares are approximate.", "A shell's centre is the mean energy of the middle 80% of its filled states, over all its element's atoms, and its marks are the means around their 10% and 90% points. Its count includes its share of the bonds, so a formally empty shell has one too.", "Energies are from the Fermi level, and states are counted down to −12 eV, or −17 for In 5s, In 5p and Al 3p. A shell may have gaps between its marks, so its centre is a mean and needn't be a level. Weight in a distant band can pull a mark far out, and the centre too.", "Densities of states are of both spins, and are converged to about 5%, except beside narrow peaks and in dips. Those at the Fermi level are averaged over about 0.1 eV, so beside a steep edge they take in its tail.", "The rest of the states lies in shells that aren't named, such as most elements' outer s, or in no orbital, as between the atoms. Most metals' empty p shells aren't projected on, so their neighbours' counts and shares take in part of that weight.", "The empty d shell of Ca is projected on for the shares, and not for the counts.", "The d shell of Ca is wide enough to take in part of the neighbours' states, so its weight at the Fermi level can be too high.", "These states are calculated without spin–orbit coupling, which would split In 5p and Ir 5d."], "structure": {"cell": {"a": 10.558, "b": 4.201, "c": 7.814, "beta": 90.38}, "sites": [["Ca", "2a", 0, 0, 0], ["Ca", "2a", 0.1275, 0, 0.5202], ["Ir", "2a", 0.2745, 0, 0.9866], ["Ir", "2a", 0.8372, 0, 0.5115], ["In", "2a", 0.4091, 0, 0.3017], ["In", "2a", 0.4213, 0, 0.7027], ["In", "2a", 0.7042, 0, 0.2014], ["Al", "2a", 0.7317, 0, 0.8108]], "relaxed_in": "r²SCAN", "starting_structure": "a calculated one from the Open Quantum Materials Database"}, "values": {"filled_shells": {"Ir 5d": {"electrons_per_atom": 8.4, "centre_eV": -2.33, "lower_mark_eV": -3.9, "upper_mark_eV": -1.1}, "In 5s": {"electrons_per_atom": 1.2, "centre_eV": -5.75, "lower_mark_eV": -8.3, "upper_mark_eV": -1.6}, "In 5p": {"electrons_per_atom": 2.3, "centre_eV": -2.93, "lower_mark_eV": -6.5, "upper_mark_eV": -0.4}, "Al 3p": {"electrons_per_atom": 2.2, "centre_eV": -3.05, "lower_mark_eV": -6.6, "upper_mark_eV": -0.5}}, "states_at_the_fermi_level_per_eV_per_atom": 0.49, "mean_states_per_eV_per_atom_in_ranges_from_the_fermi_level": {"−1.5 to 0 eV": 0.53, "−0.3 to 0 eV": 0.48, "0 to 0.3 eV": 0.48, "0 to 1.5 eV": 0.39}, "shares_at_the_fermi_level_percent": {"In 5p": 36, "Ir 5d": 24, "Ca 3d": 15, "Al 3p": 11, "In 5s": 5, "the rest": 10}, "states_at_the_fermi_level_per_eV_per_atom_of_its_element": {"Ca 3d": 0.3, "Ir 5d": 0.46, "In 5s": 0.06, "In 5p": 0.47, "Al 3p": 0.42}}, "ground_state": {"method": "r²SCAN", "program": "our DFT code", "energy_above_hull_meV_per_atom": 99, "magnetic_order": "none"}, "notes_on_the_results": {"notes": ["Within 1.5 eV of the Fermi level the density of states, per eV and atom and averaged over about 0.1 eV, is highest (0.59) at −0.85 eV. Within 1.5 eV of the Fermi level it is lowest (0.23) at the upper end of that range."]}, "run_times": {"this_property": ["Our DFT code, r²SCAN single point with density of states, 2 runs (8 atoms, 405 k-points, 2,601-point k-mesh for the density of states): 63 to 67 s each on 16 vCPUs (AMD EPYC).", "Of these, the runs added for the analysis of the shells (methods run: r²SCAN) used 18 vCPU-minutes.", "Of these, the runs added for the analysis of the Fermi level (methods run: r²SCAN) used 17 vCPU-minutes.", "A calculation may also rest on runs that weren't added for it."]}}